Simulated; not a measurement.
{"formula": "BNH2F2", "space_group": "Cmc2_1", "property": "spin–orbit splittings at the band edges", "method": {"name": "r²SCAN with spin–orbit coupling", "program": "dft", "known_error": "In our tests on 11 semiconductors with no atom heavier than tellurium, r²SCAN's split-off energies were typically 5% under the measured ones (in Carrier and Wei, arXiv:cond-mat/0403409), while its gaps are usually too narrow, and its spin splittings have had only one test against measurement (Sakano et al., arXiv:1205.3005)."}, "notes": ["The bands, and so the gap, were made self-consistent with spin–orbit coupling, with no atom moved.", "The remaining notes are on the crystal's structure and ground state.", "The gap in r²SCAN+rVV10 is typically 20 to 30% too narrow, by our tests."], "structure": {"cell": {"a": 8.118, "b": 4.906, "c": 4.554}, "sites": [["B", "4a", 0, 0.1516, 0], ["N", "4a", 0, 0.1336, 0.3471], ["H", "8b", 0.1004, 0.2414, 0.4176], ["F", "8b", 0.1407, 0.2933, 0.9116]], "relaxed_in": "r²SCAN+rVV10", "starting_structure": "a calculated one from the Alexandria database"}, "values": {"r²SCAN_gap_without_the_coupling_eV": 8.63, "r²SCAN_gap_with_the_coupling_eV": 8.63, "valence_top_at": "Γ", "conduction_bottom_at": "Γ", "valence_spin_splitting_meV": 0, "valence_spin_splitting_coefficient_α_eV_Å": "under 0.05", "conduction_spin_splitting_meV": 0, "conduction_spin_splitting_coefficient_α_eV_Å": "under 0.05"}, "ground_state": {"method": "r²SCAN+rVV10", "program": "dft", "energy_above_hull_meV_per_atom": 17, "magnetic_order": "none"}, "notes_on_the_results": {"notes": ["Without the coupling, neither edge is a threefold level that lies clear of the other bands, so no split-off energy is given.", "Spins at the valence edge: the band's two branches lie within 1 meV of each other. Near Γ they have no splitting that is linear in k, or one with a coefficient under 0.05 eV Å. The fit gives about 0.006, which is too small to be resolved here.", "Spins at the conduction edge: the band's two branches lie within 1 meV of each other. Near Γ they have no splitting that is linear in k, or one with a coefficient under 0.05 eV Å."]}, "run_times": {"this_property": ["r²SCAN single point, 2 runs (12 atoms): 6 s (90 k-points) and 16 s (448 k-points) on 4 vCPUs (Intel Xeon).", "r²SCAN single point with band energies, 2 runs (12 atoms, 90 k-points): 9 s (bands at 4 k-points) and 17 s (bands at 108 k-points) on 4 vCPUs (Intel Xeon).", "r²SCAN+SOC single point with band energies (12 atoms, 90 k-points, with a search for the band edges over many further k-points): 20 s on 16 vCPUs (Intel Xeon).", "Together these used 8.5 vCPU-minutes."]}}